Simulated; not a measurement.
{"formula": "Y6GeAs2S3", "space_group": "C2/m", "property": "electric field gradients and quadrupole couplings", "method": {"name": "r²SCAN", "program": "dft", "known_error": "In our tests on 74 crystals, 83 quadrupole couplings of various elements lay typically 10% from the measured ones, and within 25% four times in five, though small ones can be far off."}, "notes": ["The gradients are for atoms at rest. Vzz is the tensor's principal value of largest size. A coupling is the size of eQVzz/h, for the isotope's tabulated quadrupole moment Q (Stone, IAEA, INDC(NDS)-0833, 2021). A site's number counts its element's sites in the structure's order."], "structure": {"cell": {"a": 17.55, "b": 4.038, "c": 8.05, "beta": 102.87}, "sites": [["Y", "4i", 0.1647, 0, 0.0822], ["Y", "4i", 0.1666, 0, 0.5828], ["Y", "4i", 0.4997, 0, 0.2462], ["Ge", "2a", 0, 0, 0], ["As", "4i", 0.3328, 0, 0.6656], ["S", "2c", 0, 0, 0.5], ["S", "4i", 0.3322, 0, 0.1675]], "relaxed_in": "r²SCAN", "starting_structure": "a calculated one from the Alexandria database"}, "values": {"sites": {"Y1": {"Vzz_1e21_V_per_m2": -2.08, "asymmetry": 0.28}, "Y2": {"Vzz_1e21_V_per_m2": 0.55, "asymmetry": 0.2}, "Y3": {"Vzz_1e21_V_per_m2": 2.2, "asymmetry": 0.49}, "Ge": {"Vzz_1e21_V_per_m2": 0.8, "asymmetry": 0.42, "isotope": "73Ge", "quadrupole_coupling_size_MHz": 3.77, "highest_NQR_line_MHz": 0.619}, "As": {"Vzz_1e21_V_per_m2": 1.8, "asymmetry": 0.19, "Vzz_axis": "at 55° to its shortest bond (to Y)", "isotope": "75As", "quadrupole_coupling_size_MHz": 13.6, "highest_NQR_line_MHz": 6.82}, "S1": {"Vzz_1e21_V_per_m2": -1.48, "asymmetry": 0.13, "isotope": "33S", "quadrupole_coupling_size_MHz": 2.48, "highest_NQR_line_MHz": 1.24}, "S2": {"Vzz_1e21_V_per_m2": -1.41, "asymmetry": 0.12, "isotope": "33S", "quadrupole_coupling_size_MHz": 2.37, "highest_NQR_line_MHz": 1.19}}}, "ground_state": {"method": "r²SCAN", "program": "dft", "energy_above_hull_meV_per_atom": 16, "magnetic_order": "none"}, "notes_on_the_results": {"notes": ["By Löwdin's projections, As's p orbital along the axis of Vzz holds 1.36 electrons, and the two across it 1.35 each on average. These counts move charge from anions to cations, so they compare only between sites with like neighbours, and to about 0.03 electron. In our tests an imbalance of under 0.2 electron followed the gradient poorly.", "At Y1, Y2, Y3, Ge, S1 and S2, a coarser mesh of k-points may change the gradient by up to a quarter, or by 0.04 × 10²¹ V/m² where it is small."]}, "run_times": {"this_property": ["r²SCAN single point with electric field gradients, 2 runs (12 atoms): 11 s (288 k-points) and 25 s (756 k-points) on 16 vCPUs (AMD EPYC).", "r²SCAN single point (12 atoms, 288 k-points): 17 s on 16 vCPUs (AMD EPYC).", "Together these used 14 vCPU-minutes."]}}